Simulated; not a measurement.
{"formula": "Nb2Pd3Pt4", "space_group": "C2/m", "property": "plasma frequency and Fermi velocity", "method": {"name": "r²SCAN", "program": "The DFT code and BoltzTraP2 26.3.1", "known_error": "In our tests on 28 metals, its plasma frequencies missed the measured ones by 13% in the median and were mostly too high, most of all in the magnets Fe and FeSn, at 1.7 and 2.6 times the measured."}, "notes": ["BoltzTraP2 interpolated the bands from 3701 irreducible k-points. The sums over the Fermi surface are at 300 K, without spin–orbit coupling. The plasma frequency is Drude's, unscreened. All electrons are taken to have one mean free path λ, which isn't calculated. Correlations that make electrons heavier are left out."], "values": {"plasma_frequency_eV": 3.42, "rms_fermi_velocity_1e5_m_per_s": 3.69, "resistivity_times_mean_free_path_1e-16_ohm_m2": 16.4, "lowest_plasma_frequency_eV": 2.83, "highest_plasma_frequency_eV": 3.7, "resistivity_times_mean_free_path_along_best_axis_1e-16_ohm_m2": 13.6, "resistivity_times_mean_free_path_along_worst_axis_1e-16_ohm_m2": 25.0}, "structure": {"cell": {"a": 8.886, "b": 3.939, "c": 8.369, "beta": 108.49}, "sites": [["Nb", "4i", 0.3308, 0, 0.7726], ["Pd", "2a", 0, 0, 0], ["Pd", "4i", 0.3314, 0, 0.4439], ["Pt", "4i", 0.0012, 0, 0.3282], ["Pt", "4i", 0.3328, 0, 0.1085]], "relaxed_in": "r²SCAN", "starting_structure": "a calculated one from the Alexandria database"}, "ground_state": {"method": "r²SCAN", "program": "dft", "energy_above_hull_meV_per_atom": 27, "magnetic_order": "none"}, "notes_on_the_results": {"notes": ["The plasma frequency is 3.70 eV along c, 3.67 along b and 2.83 normal to the bc plane, with a root mean square of 3.42. On their own k-mesh, these sums have 0.51 states per eV and atom at the Fermi level.", "The resistivity times λ is 13.6 × 10⁻¹⁶ Ω m² at 2° from c, 14.3 along b and 25.0 at 2° from the normal to the bc plane, with a harmonic mean of 16.4."]}, "run_times": {"this_property": ["r²SCAN single point with band energies, 9 runs (9 atoms, 320 k-points): from 12 s (bands at 164 k-points) to 28 s (bands at 1,234 k-points) on 16 vCPUs (AMD EPYC), summing to 3.2 min.", "BoltzTraP2, band interpolation and Boltzmann transport, 3 runs (9 atoms, 5 bands): from 3 s (164 irreducible k-points) to 8 s (1,214 irreducible k-points) on 4 vCPUs (Intel Xeon), summing to 14 s.", "BoltzTraP2, band interpolation and Boltzmann transport (9 atoms, 5 bands, 3,701 irreducible k-points): 34 s on 32 vCPUs (AMD EPYC).", "Together these used 70 vCPU-minutes."]}}